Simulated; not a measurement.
{"formula": "Y3Ag4Sn4", "space_group": "Immm", "property": "plasma frequency and Fermi velocity", "method": {"name": "r²SCAN", "program": "The DFT code and BoltzTraP2 26.3.1", "known_error": "In our tests on 28 metals, its plasma frequencies missed the measured ones by 13% in the median and were mostly too high, most of all in the magnets Fe and FeSn, at 1.7 and 2.6 times the measured."}, "notes": ["BoltzTraP2 interpolated the bands from 965 irreducible k-points. The sums over the Fermi surface are at 300 K, without spin–orbit coupling. The plasma frequency is Drude's, unscreened. All electrons are taken to have one mean free path λ, which isn't calculated. Correlations that make electrons heavier are left out.", "The remaining notes are on the crystal's structure and ground state.", "r²SCAN puts grey tin, the reference for Sn, about 0.1 eV per atom too far below white tin, the metal (against the real difference in Mehl et al., arXiv:2010.07168). So a metal's formation energy can be about 0.1 eV too high for each Sn atom, as our fit to measured intermetallics also finds, with a wide scatter. That changes its energy above the hull only where elemental Sn is a competing phase."], "values": {"plasma_frequency_eV": 2.97, "rms_fermi_velocity_1e5_m_per_s": 6.28, "resistivity_times_mean_free_path_1e-16_ohm_m2": 37.7, "lowest_plasma_frequency_eV": 2.15, "highest_plasma_frequency_eV": 3.68, "resistivity_times_mean_free_path_along_best_axis_1e-16_ohm_m2": 27.0, "resistivity_times_mean_free_path_along_worst_axis_1e-16_ohm_m2": 65.7}, "structure": {"cell": {"a": 4.563, "b": 7.347, "c": 15.232}, "sites": [["Y", "2a", 0, 0, 0], ["Y", "4j", 0.5, 0, 0.3713], ["Ag", "8l", 0, 0.3028, 0.3285], ["Sn", "4h", 0, 0.1951, 0.5], ["Sn", "4i", 0, 0, 0.2149]], "relaxed_in": "r²SCAN", "starting_structure": "a calculated one, made by putting other elements into a structure from the Materials Project or the Crystallography Open Database and relaxing it with the learned potential PET-OMat"}, "ground_state": {"method": "r²SCAN", "program": "dft", "energy_above_hull_meV_per_atom": 2, "magnetic_order": "none"}, "notes_on_the_results": {"notes": ["The plasma frequency is 3.68 eV along a, 2.90 along b and 2.15 along c, with a root mean square of 2.97. On their own k-mesh, these sums have 0.20 states per eV and atom at the Fermi level.", "The resistivity times λ is 27.0 × 10⁻¹⁶ Ω m² along a, 36.6 along b and 65.7 along c, with a harmonic mean of 37.7."]}, "run_times": {"this_property": ["r²SCAN single point with band energies, 7 runs (11 atoms, 200 k-points): from 11 s (bands at 65 k-points) to 34 s (bands at 965 k-points) on 16 vCPUs (AMD EPYC), summing to 2.3 min.", "BoltzTraP2, band interpolation and Boltzmann transport, 4 runs (11 atoms, 4 bands): from 4 s (65 irreducible k-points) to 6 s (965 irreducible k-points) on 4 vCPUs (AMD EPYC), summing to 18 s.", "Together these used 38 vCPU-minutes."]}}